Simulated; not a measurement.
{"formula": "GaZr2(PO4)3", "space_group": "R-3c", "property": "pair of antisites", "of": {"defect": "Ga and Zr on each other's sites", "charge": 0}, "method": {"name": "r²SCAN supercell, relaxed in a fixed cell", "program": "dft", "known_error": "It wasn't checked against measurement; in our tests larger cells changed it by up to 0.52 eV, and may change it by more where the two atoms aren't neighbours or leave their sites."}, "notes": ["Only the neutral defect was calculated, though in a crystal with a gap a charged one may cost less.", "The remaining notes are on the crystal's structure and ground state.", "The gap in r²SCAN is typically 20 to 30% too narrow, by our tests."], "values": {"energy_to_exchange_two_nearby_atoms_eV": null}, "structure": {"cell": {"a": 8.8, "c": 23.79}, "sites": [["Ga", "6b", 0, 0, 0], ["Zr", "12c", 0, 0, 0.1486], ["P", "18e", 0.2879, 0, 0.25], ["O", "36f", 0.0255, 0.1977, 0.906], ["O", "36f", 0.0357, 0.2077, 0.1981]], "relaxed_in": "r²SCAN", "starting_structure": "a calculated one from the Materials Project"}, "ground_state": {"method": "r²SCAN", "program": "dft", "energy_above_hull_meV_per_atom": 44, "magnetic_order": "none"}, "notes_on_the_results": {"notes": ["Its energy isn't settled. Of the 66 atoms over 5.0 Å away, it moves 3 by more than the 0.5 Å that is allowed. The largest such move is Ga's 1.06 Å, so the supercell may be too small for it, or the crystal unstable. In a supercell of 108 atoms that repeats every 9.4 Å, the calculation gave 3.72 eV for the exchange of Ga–Zr (3.54 Å). The swap is set against the supercell relaxed without it, which lies 0.07 eV under the undistorted crystal. A lone swap's energy in this crystal may be very different, so nothing here counts as a value. A learned potential (PET-OMat) gave DFT its first guess."]}, "run_times": {"this_property": ["The learned potential PET-OMat, relaxations of a supercell with an antisite pair (108 atoms, 1 defect position): 4.5 min on 16 vCPUs (AMD EPYC).", "r²SCAN relaxation in a fixed cell, 2 runs (108 atoms, 6 k-points): 73 s (10 steps) and 2.1 min (18 steps) on 16 vCPUs (Intel Xeon).", "r²SCAN single point, 4 runs (108 atoms): from 29 s (6 k-points, spin-polarised) to 31 s (9 k-points) on 16 vCPUs, summing to 2.0 min.", "r²SCAN single point, 2 runs (36 atoms): 16 s (3×3×3 k-mesh) and 23 s (18 k-points) on 4 vCPUs (Intel Xeon).", "Together these used 2.7 vCPU-hours.", "Its runs, timed or not, include those on the perfect crystal."]}}